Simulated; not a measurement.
{"formula": "Sr2ZnIn2", "space_group": "Amm2", "property": "optical response and colour of a metal", "method": {"name": "r²SCAN", "program": "dft", "known_error": "In our tests on 21 metals, its reflectance near 633 nm missed the measured one by 4 percentage points in the median, but by 19 to 28 in copper, TiN and AuAl₂, and in an earlier test by 38 in VN."}, "notes": ["The spectrum is that of independent particles, without local fields or spin–orbit coupling. The free electrons' damping isn't calculated, but taken as 0.1 eV. The transitions between bands are smeared by 0.1 eV, and their lifetimes, which would smooth peaks and dips, are left out.", "A reflectance is a flat surface's at normal incidence, and the colour is that of its mirror reflection in daylight. They and ε are means over polarisations. The film is free-standing and has that mean ε, and the sunlight is AM1.5G. The sphere is far smaller than the wavelength, and a value for a range is a mean over photon energy. The dip is the lowest clear local minimum from 390 to 750 nm, and its place is only rough.", "The lowest plasmon is taken as the first energy at which ε₁ rises through zero with an ε₂ under 2, or under 5 if that zero is sharp. The strongest peak of energy loss can lie far higher. Over 8 eV ε₁ often grazes zero, so the plasmon can be many eV wide, and another zero could have counted. Its energy hasn't been tested against measurement."], "values": {"unscreened_plasma_energy_of_free_electrons_eV": 4.69, "least_unscreened_plasma_energy_over_polarisations_eV": 4.08, "polarisation_of_plasmon_and_onset": "along a", "lowest_plasmon_eV": 10.69, "interband_onset_eV": null, "reflectance_percent": {"450 nm": 47, "550 nm": 48, "633 nm": 59, "650 nm": 60}, "permittivity_at_633_nm": {"ε1": -5.2, "ε2": 9.4}, "dip_in_reflectance": {"wavelength_nm": 460, "reflectance_percent": 47}, "interband_ε2": {"0.5 eV": 49, "0.75 eV": 39, "1 eV": 32, "1.25 eV": 19, "1.5 eV": 13, "2 eV": 9.1, "3 eV": 8.6, "5 eV": 3.8}, "plasmonic_quality_−ε1/ε2_at_633_nm": 0.56, "colour_CIELAB": {"L*": 76, "a*": 5, "b*": 3, "C*": 6}, "sunlight_absorbed_by_an_opaque_piece_percent": 36, "daylight_through_a_10_nm_film_percent": 40, "width_of_hyperbolic_range_eV": 0.0, "absorption_of_a_small_sphere_in_water_um2_per_um3": {"400 to 700 nm": 28, "700 to 1350 nm": 6.4}, "mean_interband_ε2_from_800_to_2500_nm": 29}, "structure": {"cell": {"a": 4.21, "b": 4.748, "c": 14.981}, "sites": [["Sr", "2a", 0, 0, 0], ["Sr", "2a", 0, 0, 0.242], ["Zn", "2b", 0.5, 0, 0.4199], ["In", "2b", 0.5, 0, 0.6155], ["In", "2b", 0.5, 0, 0.8245]], "relaxed_in": "r²SCAN", "starting_structure": "a calculated one from the Alexandria database"}, "ground_state": {"method": "r²SCAN", "program": "dft", "energy_above_hull_meV_per_atom": 78, "magnetic_order": "none"}, "notes_on_the_results": {"notes": ["The free electrons' plasma energy is 4.69 eV (5.7 along a, 4.1 along b and 4.1 along c). The plasmon is given for light polarised along a, where the crystal conducts best. That polarisation's ε₁ first rises through zero at 2.85 eV, but with an ε₂ of 5.5 that is too damped to count as a plasmon. The lowest zero that is sharp, or has little loss, is the plasmon at 10.69 eV.", "For light polarised along a, the ε₂ of the transitions between bands is already over 1 at 0.3 eV, the lowest energy that is looked at, so no onset is given. A clear window, in which it stays under 1 just above the plasmon, is looked for only where the plasmon lies under 5 eV.", "At 633 nm, by axis, ε is −5.6 + 4.5i along a, −1.0 + 12i along b and −9.2 + 12i along c. Depending on the polarisation, it reflects 64% along a, 47% along b and 65% along c, a contrast of 18 points.", "The absorption of a small sphere of it in water has no strong, clear peak between 0.5 and 5 eV, but rises to 125 μm² per μm³ by 5 eV. The sphere's plasmon needs ε₁ near −3.5 and a small ε₂.", "From 2.59 eV to 3.06 eV, ε₁ is negative for one polarisation and positive for another, and that is the widest of several such stretches. But to count as hyperbolic it has to be larger in size than ε₂ in both, and no such range is 0.05 eV wide. Within that stretch it comes nearest at 2.68 eV, where ε is −0.78 + 5.4i along a, 0.94 + 11i along b and −8.4 + 11i along c.", "The remaining notes are on the crystal's structure and ground state.", "Another structure of this formula, one from Alexandria in space group C2/m, lies 51 meV per atom below the crystal."]}, "run_times": {"this_property": ["r²SCAN single point with independent-particle optics (5 atoms, 378 k-points, 189-point k-mesh for the optics, 82 bands, k·p interpolation between the k-points): 94 s on 4 vCPUs (Intel Xeon)."]}}